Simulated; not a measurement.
{"formula": "Nb2RhIrGe2", "space_group": "Pm", "property": "band gap under pressure", "method": {"name": "r²SCAN, from cells of slightly less and more volume with the shape and atoms relaxed, at 0 K", "program": "dft", "known_error": "In our tests of r²SCAN on nine mostly stiff crystals without moments, the gap's dE/d ln V was on average 1.0 eV from the measured one and its dE/dP 7 meV per GPa, though a soft crystal's error per GPa can be many times that."}, "notes": ["The slopes leave out spin–orbit coupling, which can change them.", "The remaining notes are on the crystal's structure and ground state.", "In an intermetallic compound, boride, carbide or silicide of a transition metal, the gap in r²SCAN can be too wide as well as too narrow."], "caution": "Some of these results are doubtful; see the notes after them.", "structure": {"cell": {"a": 7.304, "b": 4.217, "c": 13.985, "beta": 100.03}, "sites": [["Nb", "1a", 0, 0, 0], ["Nb", "1a", 0.2487, 0, 0.7499], ["Nb", "1a", 0.4988, 0, 0.5003], ["Nb", "1a", 0.7496, 0, 0.2488], ["Nb", "1b", 0.0014, 0.5, 0.5005], ["Nb", "1b", 0.2494, 0.5, 0.2487], ["Nb", "1b", 0.5001, 0.5, 0.0007], ["Nb", "1b", 0.7515, 0.5, 0.7508], ["Rh", "1a", 0.1872, 0, 0.5628], ["Rh", "1a", 0.6876, 0, 0.0617], ["Rh", "1a", 0.9376, 0, 0.8131], ["Rh", "1b", 0.1868, 0.5, 0.0617], ["Ir", "1a", 0.4374, 0, 0.3122], ["Ir", "1b", 0.4376, 0.5, 0.813], ["Ir", "1b", 0.688, 0.5, 0.5628], ["Ir", "1b", 0.9373, 0.5, 0.3124], ["Ge", "1a", 0.1252, 0, 0.3756], ["Ge", "1a", 0.3744, 0, 0.1236], ["Ge", "1a", 0.6265, 0, 0.8756], ["Ge", "1a", 0.8766, 0, 0.626], ["Ge", "1b", 0.1237, 0.5, 0.8753], ["Ge", "1b", 0.3736, 0.5, 0.625], ["Ge", "1b", 0.6249, 0.5, 0.375], ["Ge", "1b", 0.8745, 0.5, 0.1236]], "relaxed_in": "r²SCAN", "starting_structure": "a calculated one from the Open Quantum Materials Database"}, "values": {"gap_slope_with_pressure_meV_per_GPa": -4.2, "gap_slope_with_log_volume_eV": 0.84, "least_direct_gap_slope_with_log_volume_eV": 0.44, "hydrostatic_bulk_modulus_GPa": 197}, "ground_state": {"method": "r²SCAN", "program": "dft", "energy_above_hull_meV_per_atom": 3, "band_gap_eV": 0.81, "band_gap_with_spin_orbit_eV": 0.8, "magnetic_order": "none"}, "notes_on_the_results": {"notes": ["With 2% less and more volume (steps of 0.02 in ln V), and the shape and atoms relaxed, the pressure changes by +4.12 and −3.76 GPa, which is a bulk modulus of 197 GPa. Each 1% of volume changes a by 0.33%, b by 0.33% and c by 0.34%, and the angles too.", "The r²SCAN gap changes by −18 meV when squeezed and by +16 meV when stretched, so dE/d ln V is 0.84 eV and dE/dP is −4.2 meV per GPa.", "The least direct gap changes by −10 meV when squeezed and by +8 meV when stretched, so its dE/d ln V is 0.44 eV and its dE/dP is −2.2 meV per GPa.", "A slope of under 1 eV in the volume is within the method's error, so even its sign is unsure."]}, "run_times": {"this_property": ["r²SCAN relaxation in a fixed cell, 7 runs (24 atoms, 100 k-points): from 32 s (2 steps) to 2.4 min (4 steps) on 16 vCPUs (Intel Xeon), summing to 9.4 min.", "r²SCAN single point with band energies, 3 runs (24 atoms, 60 k-points): from 23 s (bands at 45 k-points) to 50 s (bands at 34 k-points) on 16 vCPUs (Intel Xeon), summing to 1.9 min.", "Together these used 3.0 vCPU-hours."]}}